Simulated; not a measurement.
{"formula": "Ba3Bi2Te2S4", "space_group": "R-3m", "property": "relaxed structure and formation energy", "method": {"name": "r²SCAN+rVV10", "program": "dft", "known_error": "On layered crystals in our tests, it missed measured formation enthalpies by 0.08 eV per atom and volumes by 1.9% on average. Its competing phases and elements may have used any of our builds. Put on one zero, their energies agreed within 0.13 meV per atom in nine of ten, but about one magnetic run in fifty ended in another state."}, "notes": ["A learned potential took the relaxation's first steps, and DFT finished it. No distortion of lower symmetry was looked for, except any that an order of spins or orbitals brings, so the crystal may be unstable against one.", "The values with spin–orbit coupling rest on a further run, with no atom moved. All the others leave it out. In our tests on four compounds of Pb, formation energies lay 0.12 eV per atom below measured enthalpies on average without the coupling, and 0.03 below with it.", "The hull is built from a list of measured and predicted phases of these elements, in the same method. Most of those were relaxed by a learned potential and then loosely by DFT, which in a few left the potential's cell as it was.", "Without spin–orbit coupling, which lowers free atoms of Tl, Pb, Bi and Po, the cohesive energy is too high.", "A label such as Ba1 counts that element's sites, in the structure's order.", "The formation energy is relative to bcc Ba, rhombohedral Bi, trigonal Te and orthorhombic S₈.", "Our list of phases has no other structure of this formula, so none was compared.", "Its two gaps alone don't show whether spin–orbit coupling has inverted the bands.", "Without spin–orbit coupling, the gap in r²SCAN+rVV10 of a compound of Pb, Bi or Po can be far wider than the real one, as it is in PbTe and Bi₂Te₃.", "With spin–orbit coupling a gap in r²SCAN+rVV10 is usually too narrow, unless the bands are inverted, so it needn't be nearer the real one than the gap without."], "structure": {"cell": {"a": 4.408, "c": 63.337}, "sites": [["Ba", "3a", 0, 0, 0], ["Ba", "6c", 0, 0, 0.2737], ["Bi", "6c", 0, 0, 0.4491], ["Te", "6c", 0, 0, 0.1907], ["S", "6c", 0, 0, 0.0885], ["S", "6c", 0, 0, 0.3631]], "relaxed_in": "r²SCAN+rVV10", "before_relaxation": {"source": "a calculated one, made by putting other elements into a structure from the Materials Project or the Crystallography Open Database and relaxing it with the learned potential PET-OMat", "space_group": "R-3m", "cell": {"a": 4.468, "c": 63.918}, "sites": [["Ba", "3a", 0, 0, 0], ["Ba", "6c", 0, 0, 0.2738], ["Bi", "6c", 0, 0, 0.4485], ["Te", "6c", 0, 0, 0.1917], ["S", "6c", 0, 0, 0.0882], ["S", "6c", 0, 0, 0.363]]}}, "values": {"formation_energy_eV_per_atom": -1.469, "energy_above_hull_meV_per_atom": 29, "cohesive_energy_eV_per_atom": 4.11, "band_gap_eV": 0.93, "gap_is_direct": true, "least_direct_gap_eV": 0.93, "density_g_per_cm3": 5.67, "volume_Å3_per_atom": 32.29, "magnetic_order": "none", "formation_energy_with_spin_orbit_eV_per_atom": -1.428, "band_gap_with_spin_orbit_eV": 0.2, "least_direct_gap_with_spin_orbit_eV": 0.2, "dimensions_of_bonding": 2, "is_polar": false, "nearest_neighbours_Å": {"Bi–Te": 3.06, "Bi–S": 3.07, "Ba–S": 3.14}, "neighbours": {"Ba1": "6 S at 3.17 Å [BaS₆ octahedron]", "Ba2": "6 S (3 at 3.14 and 3 at 3.17 Å) [BaS₆ octahedron]", "Bi": "3 Te at 3.06 Å and 3 S at 3.07 Å", "Te": "3 Bi at 3.06 Å", "S1": "3 Bi at 3.07 Å and 3 Ba at 3.14 Å", "S2": "6 Ba at 3.17 Å"}, "lowest_mixture_of_other_formulas": [{"formula": "BaS", "space_group": "Fm-3m", "share_of_atoms": 0.485, "formation_energy_eV_per_atom": -2.448, "structure_is_from": "the Materials Project"}, {"formula": "Bi2Te3", "space_group": "R-3m", "share_of_atoms": 0.303, "formation_energy_eV_per_atom": -0.268, "structure_is_from": "the Materials Project"}, {"formula": "BaBi2S4", "space_group": "P-6", "share_of_atoms": 0.212, "formation_energy_eV_per_atom": -1.084, "structure_is_from": "the Materials Project"}], "energy_above_that_mixture_meV_per_atom": 29}, "notes_on_the_results": {"notes": ["Through its 6 S, Ba1 shares edges with 12 Ba, and corners with 6 Ba (Ba–S–Ba 180°). Through its 6 S, Ba2 shares edges with 9 Ba and 3 Bi, and corners with 3 Ba (Ba–S–Ba 180°) and 3 Bi. Through its 3 Te and 3 S, Bi shares edges with 3 Ba and 6 Bi, and corners with 3 Ba.", "The strongest bonds, judged by their lengths, form layers, and the shortest contact between those is Te–Te at 3.97 Å.", "No moments survive from a start with parallel spins.", "The band gap is direct, at Γ."]}, "run_times": {"relaxation_and_ground_state": ["r²SCAN+rVV10 single point, 2 runs (11 atoms): 5 s (49 k-points) and 9 s (25 k-points, spin-polarised) on 4 vCPUs (Intel Xeon).", "r²SCAN+rVV10 relaxation, 2 runs (11 atoms): 12 s (64 k-points, 6 steps) and 23 s (169 k-points, 2 steps) on 4 vCPUs.", "r²SCAN+rVV10 single point with band energies, 2 runs (11 atoms, 100 k-points): 21 s (bands at 7 k-points) and 24 s (bands at 58 k-points) on 4 vCPUs (Intel Xeon).", "r²SCAN+rVV10+SOC single point with band energies (11 atoms, 49 k-points, bands at 7 k-points): 29 s on 4 vCPUs (Intel Xeon 6975P-C).", "r²SCAN+rVV10+SOC single point with band energies (11 atoms, 49 k-points, with a search for the band edges over many further k-points): 4 s on one H100 GPU.", "Together these used 8.2 vCPU-minutes and 4 s of an H100."]}}